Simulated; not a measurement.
{"property": "capture of carriers at a defect's level", "host": "silicon", "formula": "Si", "space_group": "Fd-3m", "defect": "C on a site of Si next to an interstitial N", "symbol": "C_Si–N_i", "level": "(0/-1)", "series": ["Capture at the levels of C_Si–N_i in silicon", "Capture at the (0/-1) level of C_Si in silicon, alone and with a neighbouring defect", "Capture at the (0/-1) level of N_i in silicon, alone and with a neighbouring defect"], "method": "Every value is calculated by DFT, and not measured, in our plane-wave PAW DFT code. Each is under its method's name: the screened hybrid HSE06; DD-r²SCAN, which is r²SCAN with a share of 1/ε∞ = 0.089 of unscreened exact exchange; the middle-range hybrid HISS; or plain r²SCAN, whose gap is too narrow. The cell has 216 sites, on r²SCAN's lattice, with a shifted 2×2×2 k-mesh and smooth cutoffs centred on 480 eV (HSE06 and HISS) and 510 eV (DD-r²SCAN and r²SCAN). Each charge's start came from a search of many sites, shapes and spins in r²SCAN and HSE06, on an earlier build. HSE06 relaxed those starts. To find two states that a downhill path joins, one charge's structure is then given the other charge and relaxed. Each method relaxed both states at those spins, and followed each along the line through the minima, with closed shells kept unpolarised. Lower electronic states were searched for at both minima's structures, and not at the other points. The points take a looser SCF tolerance than the default, which moved a test's energy by under 0.2 meV. Where the carrier leaves its orbital on the defect, the difference of the two curves is extended as a straight line. Levels have Kumagai and Oba's correction (Phys. Rev. B 89, 195205), and count from that method's own band edges. Cross-sections follow Alkauskas, Yan and Van de Walle (Phys. Rev. B 90, 075202), on each method's anharmonic curves. All take HSE06's electron–phonon coupling with the bands within 26 meV of the edge, uncorrected for the cell's charge, and a point charge's Sommerfeld factor at HSE06's harmonic mean mass. That analysis is by our own code. There is no spin–orbit coupling, dispersion term, vibrational entropy or narrowing of the gap by vibrations.", "lab_check": {"result": "This kind missed most of the marks that were set before it was compared with measurements. Only its levels passed. The figures are HSE06's, mostly for Si, Ge and GaN, and no gate oxide or silicon nitride was checked.", "levels": "Passed in HSE06 and DD-r²SCAN, and missed in the other two. 55 of 57 were found, and missed by 0.13 eV on average (10% of the gap), and by up to 0.67. DD-r²SCAN's missed by 0.13, HISS's by 0.18 and r²SCAN's by 0.28. Differences within a host missed by 0.14 eV, which is 90% of their mean size, though those over 0.2 eV had the right sign in 93% of pairs. The only three in oxides (Ga₂O₃ and ZnO) were all about 0.4 eV too shallow (34 to 71% of their depth). HSE06's gaps of GaN and AlN are 8% too narrow, and the other hybrids' 5 to 16% too wide. Oxides' gaps may be further off.", "relaxation_energies": "Missed. 20 were too large by 0.17 eV on average (53% of the measured mean), as an offset and not a factor, and the other hybrids' were larger still. In GaN about 0.07 eV of that comes from how the measured ones are defined. Changes within a host were good to 28%, and those over 0.1 eV had the right sign in 96% of pairs. Ten phonon energies were 37% too low, largely as they leave out the ions beyond the cell.", "light": "Missed. All 16 energies were too low, by 0.45 eV on average (17%; DD-r²SCAN's missed by 12% and HISS's by 11%) and by up to 1.3 in ZnO, though changes over 0.2 eV within a host all had the right sign. Ten widths in GaN were within 11% on average, but their order was unreliable.", "cross_sections": "Missed badly. 30 of 44 got a value. The 16 that release under three times their relaxation energy were off by a median factor of 10, and by up to 10⁵. The other 14 were off by a median factor of about 6,000, and by up to 10¹⁰ or more, nearly all too low, as were all 7 at attractive centres.", "barriers": "Missed. The cross-sections' own had a value for only 11, which missed by 0.02 eV on average, or as much as their size. Of the 16 classical barriers on the curves, 8 were under 0.1 eV, and the rest were 0.12 to 2.3 eV. So a high barrier or a small cross-section here doesn't show that the real capture is slow."}, "known_error": "A random sample, of 69 levels of 25 defects, was repeated in HSE06 in a cell about twice as large, at one k-point. In gaps over 2 eV the levels moved by 0.3% of the gap on average, the relaxation energies by 1.5% of their mean and the barriers by 5% of theirs. In narrower gaps those were 1.3%, 7% and 27%, the last mostly in a few cases. Cross-sections typically moved under twofold, but at worst by over 10⁵ (in Ge). By the later, fuller set of those repeats, about one in nine distances between the minima, and one in seven Huang–Rhys factors, moved by 10% or more. Searching 26 crossings in all coordinates changed their barriers by about 20% of their mean, and lowered 5 by over 0.1 eV. In a small cell, VASP's HSE06 repeated 172 sums of the two relaxation energies to 0.3% of their mean in the wider gaps, and to 0.5% in the narrower. In one more it ended in another electronic state, and was 55% higher. A barrier that rests on an extended curve is rough. Searching 61 defects again, with three times the random moves, found a lower state at 7 of their 183 stable charges (4%).", "definitions": "Q is the mass-weighted distance along the straight line from the higher charge's minimum (x = 0) to the lower's (x = 1). A charge's relaxation energy is its energy at the other's structure above its own minimum. Its phonon energy is from the cell's curvature along Q about that minimum, and its Huang–Rhys factor counts the phonons in its relaxation. A barrier on the curves is the least classical energy at which the two states meet, with the carrier at its band's edge. Tunnelling or a crossing off the line can make a real activation energy far lower, and a repulsive centre's field adds to it. Marcus's is (released − λ)²/4λ, for the mean relaxation energy λ, where the two are within twofold. A capture is inverted if it releases more than the final charge's relaxation energy. Light's energies are vertical ones, between the level and that band's edge. They're given where they lie in the gap and both charges keep the carrier on the defect, and don't show that it glows. A width is at half height, for a Gaussian. It takes one vibration along the line for all those in the cell, and so is narrower than they would give wherever soft and stiff ones both take part. A cross-section is for direct capture by many phonons alone, into one final structure, and is the coefficient over √(3kT/m), with the density-of-states mass. It leaves out capture through excited or hydrogen-like states, other vibrations, Auger capture and light, so a real one can be far larger. The carrier is taken to be in its band, though many oxides trap holes by themselves. A host's atom between the sites, with an empty site beside it, has sometimes just swung aside by about 1 Å, with its bonds whole. A small v is a vacancy.", "notes_with_values_in_HSE06_unless_they_name_another_method": ["Some of these results are doubtful; see the notes after them."], "band_gap_eV": {"HSE06": 1.14, "DD-r²SCAN": 1.15, "HISS": 1.42, "r²SCAN": 0.77}, "level_above_valence_band_eV": {"HSE06": 0.98, "DD-r²SCAN": 0.98, "HISS": 1.31, "r²SCAN": 0.72}, "distance_between_the_minima_u½Å": {"HSE06": 1.26, "DD-r²SCAN": 1.22, "HISS": 1.26, "r²SCAN": 1.16}, "longest_move_of_an_atom_Å": {"HSE06": 0.18, "DD-r²SCAN": 0.17, "HISS": 0.19, "r²SCAN": 0.16}, "states": [{"charge": 0, "net_spin_μB": 1, "structure_in_HSE06": "One C lies on a 4-fold site of Si, with 4 Si at 1.91 to 2.01 Å. One N lies 0.93 Å from a 4-fold site of Si, with 3 Si at 1.73 to 1.79 Å. Those two atoms are 3.10 Å apart.", "relaxation_energy_eV": {"HSE06": 0.17, "DD-r²SCAN": 0.17, "HISS": 0.2, "r²SCAN": 0.15}, "phonon_energy_meV": {"HSE06": 29, "DD-r²SCAN": 30, "HISS": 31, "r²SCAN": 29}, "Huang_Rhys_factor": {"HSE06": 6.0, "DD-r²SCAN": 5.7, "HISS": 6.5, "r²SCAN": 5.0}}, {"charge": -1, "net_spin_μB": 0, "structure_in_HSE06": "One C lies on a 4-fold site of Si, with 4 Si at 1.95 to 1.99 Å. One N lies 0.92 Å from a 4-fold site of Si, with 3 Si at 1.76 to 1.78 Å. Those two atoms are 3.10 Å apart. Of the host's other atoms, these have drawn apart: Si–Si from 2.36 to 3.13 Å.", "relaxation_energy_eV": {"HSE06": 0.16, "DD-r²SCAN": 0.15, "HISS": 0.18, "r²SCAN": 0.12}, "phonon_energy_meV": {"HSE06": 31, "DD-r²SCAN": 32, "HISS": 34, "r²SCAN": 30}, "Huang_Rhys_factor": {"HSE06": 5.0, "DD-r²SCAN": 4.8, "HISS": 5.3, "r²SCAN": 4.1}}], "electron_capture": {"reaction": "C_Si–N_i(0) + e⁻ → C_Si–N_i(-1)", "centre": "neutral", "energy_released_eV": {"HSE06": 0.16, "DD-r²SCAN": 0.17, "HISS": 0.12, "r²SCAN": 0.06}, "barrier_on_the_curves_eV": {"HSE06": 0.0, "DD-r²SCAN": 0.0, "HISS": 0.01, "r²SCAN": 0.01}, "Marcus's_barrier_eV": {"HSE06": 0.0, "DD-r²SCAN": 0.0, "HISS": 0.01, "r²SCAN": 0.01}, "absorbed_light_that_frees_the_carrier_eV": {"HSE06": 0.33, "DD-r²SCAN": 0.34, "HISS": 0.32, "r²SCAN": 0.2}, "direct_multiphonon_cross_section_at_300_K_cm²": {"HSE06": 3.5e-14, "DD-r²SCAN": 3.6e-14, "HISS": 1.7e-14, "r²SCAN": 1.2e-14}, "its_range_among_the_hybrids_in_decades": 0.3, "in_HSE06": {"coupling_eV_per_u½Å": 0.048, "coupling_taken_at": "C_Si–N_i(-1)", "Sommerfeld_factor_at_300_K": 1.0, "coefficient_at_300_K_cm³_per_s": 7.2e-07, "cross_section_cm²": {"150 K": 6.1e-14, "450 K": 2.4e-14}, "its_activation_energy_near_300_K_eV": -0.02}}, "hole_capture": {"reaction": "C_Si–N_i(-1) + h⁺ → C_Si–N_i(0)", "centre": "attractive", "energy_released_eV": {"HSE06": 0.98, "DD-r²SCAN": 0.98, "HISS": 1.31, "r²SCAN": 0.72}, "barrier_rests_on_an_extended_curve_in": "HISS and r²SCAN", "barrier_on_the_curves_eV": {"HSE06": "not found, as too few points count", "DD-r²SCAN": "not found, as too few points count", "HISS": "over 2.5", "r²SCAN": "0.6 to 1.0, by where the extension begins"}, "Marcus's_barrier_eV": {"HSE06": 1.01, "DD-r²SCAN": 1.05, "HISS": 1.63, "r²SCAN": 0.62}, "emitted_light_eV": {"HSE06": 0.81, "DD-r²SCAN": 0.81, "HISS": 1.1, "r²SCAN": 0.57}, "its_width_at_0_K_eV": {"HSE06": 0.17, "DD-r²SCAN": 0.17, "HISS": 0.2, "r²SCAN": 0.16}, "absorbed_light_that_frees_the_carrier_eV": {"HSE06": 1.14, "DD-r²SCAN": 1.13}, "doubts_on_the_cross_section": "An attractive centre often captures much faster through its hydrogen-like states.", "direct_multiphonon_cross_section_at_300_K_cm²": {"HISS": "under 1e-24"}, "in_HSE06": {"coupling_eV_per_u½Å": 0.0082, "coupling_taken_at": "C_Si–N_i(0)", "Sommerfeld_factor_at_300_K": 6.9}}, "agreement_between_methods": {"the_level_lies": {"in the gap's upper half": "HSE06, DD-r²SCAN, HISS and r²SCAN"}, "the_electron's_capture_is": {"inverted": "HSE06 and DD-r²SCAN", "not inverted": "HISS and r²SCAN"}, "the_hole's_capture_is": {"inverted": "HSE06, DD-r²SCAN, HISS and r²SCAN"}, "range_of_λ_among_the_hybrids_as_percent_of_its_mean": 17}, "atoms_in_HSE06": {"orbital_that_takes_the_carrier": "By Löwdin's projections at x = 0.5 and one k-point, which can make like atoms differ, it has 37% on Si1 (mostly p) and 6% on Si8 (mostly p), and 11% on the half of the atoms that is furthest from the defect.", "bonds_and_near_distances_that_change_most_Å_from_0_to_-1": ["Si3–Si1 2.728 → 2.661", "Si3–Si7 2.445 → 2.404", "Si1–C1 1.909 → 1.949", "Si1–N1 1.725 → 1.760", "Si8–Si7 2.442 → 2.472", "C1–Si6 2.010 → 1.982"], "columns": "atom | place at x = 0, in Å from the defect's middle | move to x = 1, in Å | moments at x = 0 and 1, in μB", "nearest_atoms": ["N1 | -1.24 -0.65 0.66 | 0.01 0.02 0.02 | 0.03 0.00", "C1 | 1.24 0.65 -0.66 | 0.00 -0.01 -0.03 | 0.04 0.00", "Si1 | 0.46 -0.33 0.77 | 0.01 0.14 0.12 | 0.35 0.00", "Si2 | -1.85 -1.94 -0.40 | 0.03 0.03 0.02 | 0.02 0.00", "Si3 | -1.90 0.40 1.95 | 0.00 0.01 0.00 | 0.04 0.00", "Si4 | 2.30 -0.56 -1.80 | -0.01 0.00 0.00 | 0.03 0.00", "Si5 | 2.31 1.80 0.56 | -0.04 -0.02 0.01 | 0.04 0.00", "Si6 | -0.07 1.74 -1.74 | 0.02 -0.01 0.00 | 0.01 0.00", "Si7 | -0.36 1.74 3.30 | 0.00 -0.03 -0.04 | 0.05 0.00", "Si8 | -1.66 3.20 4.77 | 0.03 0.00 0.00 | 0.04 0.00"]}, "curves_in_HSE06": {"columns": "x | Q in u½Å | the cell's energy in eV above its own minimum, of C_Si–N_i(0) | of C_Si–N_i(-1). Brackets mark a point that the curve leaves out, as one charge's electrons are changing their state there or before it, and a dash one that wasn't obtained.", "points": ["-5.61 | -7.10 | 2.567 | –", "-3.98 | -5.04 | 0.991 | –", "-2.35 | -2.97 | 0.351 | (0.725)", "-0.93 | -1.17 | 0.107 | 0.451", "0.00 | 0.00 | 0.000 | 0.157", "0.25 | 0.32 | 0.010 | 0.093", "0.50 | 0.63 | 0.042 | 0.043", "0.75 | 0.95 | 0.096 | 0.011", "1.00 | 1.26 | 0.173 | 0.000", "1.89 | 2.39 | 0.642 | 0.163", "2.68 | 3.39 | 1.314 | 0.616", "3.50 | 4.42 | 2.241 | 1.402", "4.37 | 5.52 | (3.498) | 2.598"]}, "host_crystal": {"primitive_cell_Å": ["0.0000 2.7221 -2.7221", "-2.7221 -2.7221 0.0000", "0.0000 2.7221 2.7221"], "supercell_matrix": [[-3, -6, -3], [-3, 0, 3], [-3, 0, -3]], "nearest_image_Å": 16.3, "means_over_directions_in_HSE06": {"optical_permittivity": 11.22, "static_permittivity": 11.2}, "masses_of_one_band_and_valley_in_HSE06": {"electron": {"density_of_states": 0.32, "harmonic_mean": 0.26}, "hole": {"density_of_states": 0.57, "harmonic_mean": 0.22}}}, "notes_on_the_results": {"notes_with_values_in_HSE06_unless_they_name_another_method": ["In r²SCAN the range of the hole's barrier includes an extension from a point at which two orbitals seem to mix, which tends to be too high."]}, "run_times": ["HSE06 relaxation and search for lower electronic states in our DFT code, 3 runs (217 atoms): 50 to 55 s each on one H100.", "HSE06 in our DFT code: both charges' relaxations, the points of both curves, and the searches for lower electronic states (217 atoms): 522 s on one H100.", "HSE06 relaxation of the perfect supercell, and band edges in the primitive cell, in our DFT code (216 atoms): 28 s on one H200.", "HSE06 electron–phonon couplings with the band edges in our DFT code (217 atoms): 578 s on one H100.", "DD-r²SCAN in our DFT code: both charges' relaxations, the points of both curves, and the searches for lower electronic states (217 atoms): 727 s on one H100.", "DD-r²SCAN relaxation of the perfect supercell, and band edges in the primitive cell, in our DFT code (216 atoms): 21 s on one H200.", "HISS in our DFT code: both charges' relaxations, the points of both curves, and the searches for lower electronic states (217 atoms): 606 s on one H100.", "HISS relaxation of the perfect supercell, and band edges in the primitive cell, in our DFT code (216 atoms): 29 s on one H200.", "r²SCAN in our DFT code: both charges' relaxations, the points of both curves, and the searches for lower electronic states (217 atoms): 4,692 s on 32 vCPUs (AMD EPYC 9755).", "r²SCAN relaxation of the perfect supercell, and band edges in the primitive cell, in our DFT code (216 atoms): 48 s on 32 vCPUs (AMD EPYC)."]}